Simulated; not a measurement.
{"formula": "Li2HPO3·H2O", "space_group": "P2_1/c", "property": "point defect", "of": {"defect": "interstitial O"}, "method": {"name": "r²SCAN+rVV10 supercell at one k-point, searched from several starting structures in PBEsol, corrected for its size, and set against HSE06's band edges", "program": "VASP 6.6.1, with our DFT code for the band edges and the permittivity, and pydefect 0.10.1 for the correction"}, "notes": ["Charges from +2 to −2 were calculated, in a supercell of 160 atoms whose images lie 10.0 Å apart. There, at one mean-value k-point, away from Γ, VASP relaxed 16 defect structures with PBEsol, and then, with r²SCAN+rVV10, the best at each charge that the defect held. A relaxation stops, often at its first step in the second functional, once it is predicted to gain under 4 meV more in the first or 8 meV in the second, and that gain is counted. One that runs out of steps may have up to 50 meV left. The size correction (after Kumagai and Oba) uses a static permittivity of 4.0 to 5.9 by axis.", "Each charge's spin was chosen at a k-point that splits degenerate levels, and in PBEsol unless another came close there, so a higher one may be the true one. Only its likeliest places were calculated, so a lower one may have been missed. Only the nearest neighbours are listed, so longer bonds may be left out.", "The remaining notes are on the crystal's structure and ground state.", "The gap in r²SCAN+rVV10 is typically 20 to 30% too narrow, by our tests."], "caution": "Some of these results are doubtful; see the notes after them.", "values": {"stable_charges": null, "transition_levels": null, "formation_energy_with_fermi_level_at_valence_band_top_eV": null, "formation_energy_with_fermi_level_in_mid_gap_eV": null}, "structure": {"cell": {"a": 4.985, "b": 8.975, "c": 16.646, "beta": 93.41}, "sites": [["Li", "4e", 0.1771, 0.1478, 0.0468], ["Li", "4e", 0.1887, 0.6796, 0.6114], ["Li", "4e", 0.3047, 0.6686, 0.9461], ["Li", "4e", 0.3069, 0.1569, 0.4399], ["H", "4e", 0.0755, 0.7358, 0.2511], ["H", "4e", 0.2271, 0.0111, 0.8078], ["H", "4e", 0.2271, 0.0632, 0.288], ["H", "4e", 0.3062, 0.0225, 0.6818], ["H", "4e", 0.2884, 0.0802, 0.1984], ["H", "4e", 0.3886, 0.7341, 0.2426], ["P", "4e", 0.2002, 0.0113, 0.602], ["P", "4e", 0.3023, 0.0019, 0.8905], ["O", "4e", 0.1054, 0.5066, 0.8952], ["O", "4e", 0.18, 0.6394, 0.4222], ["O", "4e", 0.185, 0.1425, 0.9276], ["O", "4e", 0.2238, 0.7112, 0.7281], ["O", "4e", 0.2623, 0.1378, 0.2473], ["O", "4e", 0.3021, 0.1481, 0.5581], ["O", "4e", 0.3106, 0.6331, 0.0671], ["O", "4e", 0.3907, 0.0002, 0.1028]], "relaxed_in": "r²SCAN+rVV10", "starting_structure": "a calculated one from the Materials Project"}, "ground_state": {"method": "r²SCAN+rVV10", "program": "our DFT code", "energy_above_hull_meV_per_atom": 18, "magnetic_order": "none"}, "notes_on_the_results": {"notes": ["The band edges are HSE06's, by our DFT code, 7.9 eV apart. Aligned by the mean electrostatic potential, HSE06's valence-band top lies 0.72 eV below r²SCAN+rVV10's, and its conduction-band bottom 0.39 eV above r²SCAN+rVV10's, whose gap is 6.81 eV with the supercell's settings. Unless it is said below, a deep level stays put while those edges move, so its depth changes by that edge's shift.", "The defect's levels aren't settled, since at a charge of +2 and −2 a run didn't finish or didn't settle.", "The study goes on without counting those runs of the defect, so none of the numbers below is settled. As the Fermi level rises through the gap, the defect's charge goes from +1 to 0, then −1, then −2. (+1/0) lies 0.99 eV above the valence-band top and 6.92 eV below the conduction-band bottom. (0/−1) lies 2.64 eV above the valence-band top and 5.28 eV below the conduction-band bottom. (−1/−2) lies 5.29 eV above the valence-band top and 2.63 eV below the conduction-band bottom.", "At a charge of −2, it has 1 P at 1.66 Å and 3 Li at 1.98 to 2.01 Å, and 2 H atoms have moved 0.6 to 0.8 Å off their sites. At a charge of −1, with one unpaired electron and 59% of the atoms' spin on one H, it has 1 P at 1.53 Å and 2 Li at 1.87 to 2.04 Å, and one O atom has moved 1.0 Å away from it. At a charge of 0, it has 1 O at 1.52 Å, and one O atom has moved 0.7 Å away from it. At a charge of +1, with one unpaired electron and 88% of the atoms' spin on two O, it has 1 O at 1.35 Å, and one O atom has moved 0.8 Å away from it.", "Formation energy, not settled: 3.86 eV with the Fermi level in mid-gap (4.19 eV at the valence-band top and −2.72 eV at the conduction-band bottom), with a chemical potential, counted from the element at 0 K, of −3.20 eV for O, in equilibrium with solid H₂O from the Materials Project. By these energies the crystal can't form from H₂ and O₂ at 1000 K and 1 bar (−0.71 eV for H and −1.10 eV for O), so, of the growths that its competing phases allow, the one that needs the least of those gases is taken, whether or not it is the best. Under the conditions that favour it least, it costs 0.11 eV more. Where the energy is below zero, the defect would form until it had moved the Fermi level. These energies put the crystal 17 meV per atom above its competing phases of other formulas, which is within the functional's error, so it is taken as level with them, which narrows the chemical potentials' range or fixes them.", "At a charge of 0 the defect can capture an electron from the conduction-band bottom, which frees 5.28 eV. Its luminescence isn't settled, since its levels aren't, so these numbers are only for information. The atoms then rearrange, by 10.7 amu^½ Å in mass-weighted distance, and give 4.81 eV to phonons, so the emission peaks at 0.47 eV. Of that relaxation, 0.25 eV is the correction for the cell's size, mostly for the ions' polarisation beyond it. The motion and its forces are only those within the cell. An atom moves by 1.5 Å or more, so that distance is too long if a like site lies nearer. By the forces that set off that motion, the phonons' mean energy is 70 meV, and so the Huang–Rhys factor is 69. That makes the band 1.36 eV wide at half its height in the cold, and 1.46 eV at 300 K. The two states' parabolas cross 0.01 eV up, which is the classical barrier to capture without light. Any error in HSE06's gap passes into these energies.", "At a charge of +2 and −2 at least one starting structure didn't settle, or rearranged the whole cell, and is left out."], "on_the_method": {"known_error": "This sort of defect wasn't checked systematically, but donors' levels deeper than 0.1 eV were 0.4 eV from measured ones on average, and anion vacancies' 0.6 eV; formation energies were 0.5 eV off for Schottky and Frenkel pairs, nearly all in halides, and a like calculation of neutral oxygen vacancies was 0.8 eV off."}}, "run_times": {"this_property": ["Our DFT code, r²SCAN single point, 2 runs (80 atoms): 9 s (16 k-points) and 26 s (60 k-points) on 16 vCPUs (AMD EPYC).", "Our DFT code, r²SCAN single point with band energies, 3 runs (80 atoms): from 11 s (16 k-points, bands at 5 k-points) to 33 s (16 k-points, bands at 44 k-points) on 16 vCPUs (AMD EPYC), summing to 57 s.", "Our DFT code, HSE06 single point with band energies (80 atoms, 8 k-points, bands at 2 k-points): 3.5 min on 32 vCPUs (AMD EPYC).", "Our DFT code, r²SCAN DFPT Γ-point phonons, permittivity and Born charges with their ground state (80 atoms, 16 k-points, further k-points of its own for the field's response): 4.7 min on 16 vCPUs (AMD EPYC).", "pydefect, finite-size charge corrections, 15 runs: 2 to 4 s each on 4 vCPUs, summing to 46 s.", "Its runs, timed or not, include those on the perfect crystal, and any on an element, but not those behind its hull of competing phases."]}}